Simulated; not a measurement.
{"formula": "Sr3GaBi", "space_group": "C2/m", "property": "Bader charges", "method": {"name": "r²SCAN+rVV10, with Bader's analysis of the density", "program": "our DFT code", "known_error": "In our tests on over 100 crystals, our DFT code's and VASP's mean charges of an element differed by 0.01 e in the median, and by about 0.3 e at most, in perchlorates, where our DFT code's match a calculation with all the electrons."}, "notes": ["Sites are numbered by element in the order of the structure's list, and are given only where an element's atoms differ by 0.05 e or more.", "A Bader charge is not an oxidation state: in a salt it's usually smaller, and in an alloy it also counts how the atoms share the space.", "Our own script averages the atoms' charges, and gives any maximum of the density on a bond between two like atoms of a non-metal or metalloid to those atoms.", "Electrons between the atoms, as in an electride, count as an atom's unless the density has a maximum there.", "The values leave out spin–orbit coupling."], "values": {"mean_charges_e": {"Sr": 1.2, "Ga": -1.57, "Bi": -2.03}, "charges_of_unlike_sites_e": {"Sr1": 1.29, "Sr2": 1.33, "Sr3": 0.98}, "mean_basin_volumes_Å3": {"Sr": 26.7, "Ga": 44.4, "Bi": 60.5}}, "structure": {"cell": {"a": 17.543, "b": 4.543, "c": 9.327, "beta": 95.09}, "sites": [["Sr", "4i", 0.0499, 0, 0.1752], ["Sr", "4i", 0.2417, 0, 0.8129], ["Sr", "4i", 0.3922, 0, 0.4365], ["Ga", "4i", 0.213, 0, 0.4385], ["Bi", "4i", 0.3919, 0, 0.0764]], "relaxed_in": "r²SCAN+rVV10", "starting_structure": "a calculated one from the Alexandria database"}, "ground_state": {"method": "r²SCAN+rVV10", "program": "our DFT code", "energy_above_hull_meV_per_atom": 116, "magnetic_order": "none"}, "run_times": {"this_property": ["Our DFT code, r²SCAN+rVV10 single point with Bader charges (10 atoms, 270 k-points): 19 s on 16 vCPUs (AMD EPYC)."]}}